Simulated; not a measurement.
{"formula": "K3Cr2P3S12", "space_group": "P2_1/c", "property": "relaxed structure and ground state", "method": {"name": "r²SCAN", "program": "dft", "in_general": "The crystal is relaxed with density functional theory in a plane-wave PAW code, using r²SCAN, a meta-GGA functional, with spin. DFT starts from a learned potential's guess (PET-MAD or PET-OMat) where that lies near the starting structure, and from the starting structure too where the guess goes far. A few collinear magnetic orders are tried wherever a moment survives, and the relaxation keeps the starting symmetry unless such an order lowers it. All this is at 0 K, for perfectly ordered crystals, without zero-point energy, spin–orbit coupling, a Hubbard U or long-range dispersion forces."}, "values": {"volume_Å3_per_atom": 27.28, "density_g_per_cm3": 2.13, "formation_energy_eV_per_atom": -0.9, "cohesive_energy_eV_per_atom": 3.66, "band_gap_eV": 2.19, "least_direct_gap_eV": 2.2, "magnetic_order": "antiferromagnetic", "net_spin_moment_μB_per_formula_unit": 0.0, "largest_atomic_spin_moment_μB": 2.73}, "structure": {"cell": {"a": 9.885, "b": 12.411, "c": 19.444, "beta": 113.83}, "sites": [["K", "4e", 0.2047, 0.1205, 0.2068], ["K", "4e", 0.2708, 0.0622, 0.5422], ["K", "4e", 0.3008, 0.0826, 0.8722], ["Cr", "4e", 0.239, 0.7346, 0.795], ["Cr", "4e", 0.2272, 0.7214, 0.607], ["P", "4e", 0.0235, 0.1777, 0.3501], ["P", "4e", 0.2432, 0.738, 0.4525], ["P", "4e", 0.4857, 0.6347, 0.7525], ["S", "4e", 0.0658, 0.6643, 0.6713], ["S", "4e", 0.0594, 0.6271, 0.0746], ["S", "4e", 0.0839, 0.6089, 0.2536], ["S", "4e", 0.1162, 0.6605, 0.869], ["S", "4e", 0.1182, 0.6339, 0.4842], ["S", "4e", 0.2413, 0.1703, 0.3868], ["S", "4e", 0.2956, 0.1304, 0.7062], ["S", "4e", 0.3797, 0.6686, 0.409], ["S", "4e", 0.3844, 0.5647, 0.6482], ["S", "4e", 0.3711, 0.6882, 0.0516], ["S", "4e", 0.3946, 0.7085, 0.2305], ["S", "4e", 0.3958, 0.5763, 0.8234]], "relaxed_in": "r²SCAN", "starting_structure": "a measured one from the Crystallography Open Database", "before_relaxation": {"space_group": "P2_1/c", "cell": {"a": 9.733, "b": 12.061, "c": 19.311, "beta": 112.65}, "sites": [["K", "4e", 0.2, 0.1284, 0.203], ["K", "4e", 0.279, 0.0841, 0.551], ["K", "4e", 0.29, 0.1001, 0.886], ["Cr", "4e", 0.218, 0.7272, 0.781], ["Cr", "4e", 0.2227, 0.7207, 0.6046], ["P", "4e", 0.027, 0.1618, 0.354], ["P", "4e", 0.244, 0.7408, 0.462], ["P", "4e", 0.487, 0.6349, 0.746], ["S", "4e", 0.064, 0.6675, 0.665], ["S", "4e", 0.071, 0.628, 0.067], ["S", "4e", 0.091, 0.607, 0.253], ["S", "4e", 0.103, 0.668, 0.876], ["S", "4e", 0.115, 0.609, 0.474], ["S", "4e", 0.247, 0.1703, 0.387], ["S", "4e", 0.286, 0.123, 0.722], ["S", "4e", 0.358, 0.684, 0.399], ["S", "4e", 0.381, 0.56, 0.64], ["S", "4e", 0.383, 0.679, 0.062], ["S", "4e", 0.395, 0.703, 0.233], ["S", "4e", 0.411, 0.582, 0.832]]}}, "measured": ["Measured at an unlisted temperature: a = 9.733 Å, b = 12.061 Å, c = 19.311 Å and β = 112.65° (Coste et al., Journal of Solid State Chemistry 162, 195, 2001; COD 1525826). The relaxed volume is 4.3% larger. In the measured cell, the relaxed fractional coordinates put the farthest atom 0.39 Å from its measured place. One K atom's nearest neighbours in the measured crystal include S at 2.80 Å, and in the relaxed one those two lie 3.16 Å apart."], "notes_on_the_results": {"notes": ["Relaxed K₃Cr₂P₃S₁₂: space group P2_1/c, 80 atoms in the primitive cell, 27.28 Å³ per atom, 2.13 g/cm³", "Neighbours: K1 has 8 S at 3.22 to 3.80 Å [1 more S at 3.98 Å]. K2 has 6 S at 3.21 to 3.37 Å. K3 has 6 S at 3.16 to 3.52 Å [1 more S at 4.11 Å]. Cr1 and Cr2 have 6 S at 2.38 to 2.49 Å [CrS₆ octahedron, angles 81 to 104°]. P1, P2 and P3 have 4 S at 1.98 to 2.12 Å. S1 has 1 P at 2.12 Å, 2 Cr at 2.48 and 2.49 Å and 2 K at 3.52 and 3.75 Å. S2, S3, S9 and S12 have 1 P at 2.04 to 2.06 Å, 1 Cr at 2.40 to 2.42 Å (P–S–Cr 88 to 90°) and 2 K at 3.24 to 3.40 Å. S4 has 1 P at 2.04 Å and 1 Cr at 2.41 Å (P–S–Cr 87°). S5 has 1 P at 2.05 Å, 1 Cr at 2.44 Å (P–S–Cr 86°) and 1 K at 3.80 Å. S6 and S7 have 1 P at 1.98 Å and 3 K at 3.16 to 3.43 Å. S8 and S10 have 1 P at 2.04 to 2.05 Å, 1 Cr at 2.38 to 2.41 Å (P–S–Cr 86 to 88°) and 1 K at 3.22 to 3.25 Å. S11 has 1 P at 2.11 Å, 2 Cr at 2.45 and 2.46 Å and 1 K at 3.80 Å. The shortest Cr–Cr distance is 3.61 Å and K–P 3.82 Å.", "DFT ends in this structure both from the starting structure and from a learned potential's guess.", "Formation energy: −0.900 eV per atom, from bcc K (space group Im-3m), antiferromagnetic bcc Cr (space group Im-3m), black P (space group Cmce; measured enthalpies usually start from red P or else from white P, which lies higher) and orthorhombic S₈ (space group Fddd).", "Magnetism: antiferromagnetic, with no net moment. Spins are parallel out to 3.61 Å, and opposed in all of the Cr1–Cr2 pairs at 6.14 Å and in all of the Cr2–Cr2 pairs at 7.25 Å. The moments within atomic spheres, whose radii are about 0.4 of each atom's shortest bond and so grow with it, are Cr1 ±2.73, Cr2 ±2.73, S1 ±0.04, S11 ±0.04 μB.", "This is the lowest state found from 43 collinear starts. On the structure relaxed from parallel spins, rougher runs with fewer k-points give the states these energies in meV per Cr, by the share of pairs that are opposed: none of Cr1–Cr2 at 3.61 Å, all at 6.14 Å, none of Cr2–Cr2 at 7.25 Å and none of Cr1–Cr2 at 7.74 Å, −3.2; none of Cr1–Cr2 at 3.61 Å, all at 6.14 Å, none of Cr2–Cr2 at 7.25 Å and all of Cr1–Cr2 at 7.74 Å, −3.2; this order (none of Cr1–Cr2 at 3.61 Å, all at 6.14 Å, all of Cr2–Cr2 at 7.25 Å and none of Cr1–Cr2 at 7.74 Å), −3.2; parallel, 0; all of Cr1–Cr2 at 3.61 Å, all at 6.14 Å, none of Cr2–Cr2 at 7.25 Å and none of Cr1–Cr2 at 7.74 Å, +5.9. With the full k-points, and relaxed only where that promised a gain, this state lies 2.9 meV per Cr below parallel spins. Relaxing this order promised next to no gain, so its structure is the one to which the parallel start relaxed. The list leaves out further states, from −3.1 up.", "Band gap (r²SCAN): 2.19 eV, indirect, from the zone-boundary point k = (0.5, 0, 0) to Γ. The least direct gap is 2.20 eV, at Γ. Here k is in the reciprocal axes of the conventional cell."]}, "run_times": {"this_calculation": ["The learned potential PET-OMat, first guess at the structure, which DFT may not use (80 atoms): 22 s on 4 vCPUs (AMD EPYC).", "r²SCAN single point, 48 runs: from 15 s (80 atoms, 4 k-points, light settings) to 2.4 min (80 atoms, 24 k-points, spin-polarised) on 16 vCPUs, summing to 36 min.", "r²SCAN relaxation, 2 runs (80 atoms, spin-polarised): 2.2 min (4 k-points, 6 steps) and 2.8 min (6 k-points, 7 steps) on 16 vCPUs (Intel Xeon).", "r²SCAN single point with band energies, 2 runs (80 atoms, 24 k-points, spin-polarised): 5.7 min (bands at 36 k-points) and 6.1 min (bands at 28 k-points) on 16 vCPUs.", "Together these used 14 vCPU-hours."]}}